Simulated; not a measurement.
{"formula": "RbAgAuBr6", "space_group": "P1", "property": "electric field gradients and quadrupole couplings", "method": {"name": "r²SCAN+rVV10", "program": "dft", "known_error": "These runs use the DFT code's usual PAW data, as the ground state did."}, "notes": ["The gradients are for atoms at rest. Vzz is the tensor's principal value of largest size. A coupling is the size of eQVzz/h, for the isotope's tabulated quadrupole moment Q (Stone, IAEA, INDC(NDS)-0833, 2021). A site's number counts its element's sites in the structure's order.", "Spin–orbit coupling is left out, which can move the gradients at and beside Au. In our tests it moved some heavy elements' by next to nothing, and Bi's in Bi₂Se₃ by over half.", "The gradients are those of the magnetic state, whose order, uneven filling of the orbitals or slight distortion can give a site a gradient or an asymmetry that the structure's symmetry forbids. Where it makes a site's atoms differ, the largest is given. An NQR line leaves out the hyperfine field of that order, which would split it.", "The remaining notes are on the crystal's structure and ground state.", "r²SCAN+rVV10 can choose the wrong magnetic order, or give one to a crystal that really has none."], "caution": "Some of these results are doubtful; see the notes after them.", "values": {"sites": {"Rb": {"Vzz_1e21_V_per_m2": -3.7, "asymmetry": 0.3, "isotope": "87Rb", "quadrupole_coupling_size_MHz": 11.9, "highest_NQR_line_MHz": 6.06}, "Ag": {"Vzz_1e21_V_per_m2": 1.48, "asymmetry": 0.44}, "Au": {"Vzz_1e21_V_per_m2": -2.9, "asymmetry": 0.6, "Vzz_axis": "at 83° to its shortest bond (to Br)", "isotope": "197Au", "quadrupole_coupling_size_MHz": 38.3, "highest_NQR_line_MHz": 20.3}, "Br1": {"Vzz_1e21_V_per_m2": 40.7, "asymmetry": 0.16, "isotope": "79Br", "quadrupole_coupling_size_MHz": 303, "highest_NQR_line_MHz": 152}, "Br2": {"Vzz_1e21_V_per_m2": 37.4, "asymmetry": 0.97, "isotope": "79Br", "quadrupole_coupling_size_MHz": 279, "highest_NQR_line_MHz": 160}, "Br3": {"Vzz_1e21_V_per_m2": 68.3, "asymmetry": 0.07, "isotope": "79Br", "quadrupole_coupling_size_MHz": 510, "highest_NQR_line_MHz": 255}, "Br4": {"Vzz_1e21_V_per_m2": 37.9, "asymmetry": 0.23, "isotope": "79Br", "quadrupole_coupling_size_MHz": 283, "highest_NQR_line_MHz": 143}, "Br5": {"Vzz_1e21_V_per_m2": 46.6, "asymmetry": 0.6, "isotope": "79Br", "quadrupole_coupling_size_MHz": 348, "highest_NQR_line_MHz": 184}, "Br6": {"Vzz_1e21_V_per_m2": 56.9, "asymmetry": 0.31, "isotope": "79Br", "quadrupole_coupling_size_MHz": 425, "highest_NQR_line_MHz": 216}}}, "structure": {"cell": {"a": 6.516, "b": 7.033, "c": 7.461, "alpha": 85.12, "beta": 102.17, "gamma": 116.44}, "sites": [["Rb", "1a", 0, 0, 0], ["Ag", "1a", 0.7783, 0.3787, 0.2506], ["Au", "1a", 0.4267, 0.4544, 0.5515], ["Br", "1a", 0.1573, 0.5938, 0.1414], ["Br", "1a", 0.408, 0.1488, 0.393], ["Br", "1a", 0.4561, 0.7416, 0.7303], ["Br", "1a", 0.5789, 0.1836, -0.058], ["Br", "1a", 0.821, 0.6751, 0.4878], ["Br", "1a", 1.0227, 0.2402, 0.5873]], "relaxed_in": "r²SCAN+rVV10", "starting_structure": "a calculated one from the Alexandria database"}, "ground_state": {"method": "r²SCAN+rVV10", "program": "dft", "energy_above_hull_meV_per_atom": 82, "magnetic_order": "ferromagnetic", "kind_of_order_is_decided_in_this_method": false}, "notes_on_the_results": {"notes": ["By Löwdin's projections in the DFT code, Au's d orbitals hold 9.37 electrons, and dxy + dx²−y² − (dxz + dyz)/2 − dz² is −0.49, with z along the axis of Vzz. These counts move charge from anions to cations, so they compare only between sites with like neighbours, and to about 0.03 electron. A positive imbalance makes Vzz more positive, but uneven p orbitals, which aren't counted, often outweigh it.", "The gradient at Au is less sure than the known error says. Those of linear gold(I) were 11 to 38% too small, and those of square-planar gold(III) up to 1.9 mm/s off, most of all where the measured one is near zero.", "Where the asymmetry is near 1, Vzz's sign and axis say little.", "The remaining notes are on the crystal's structure and ground state.", "The crystal's relaxation moved far from the starting structure.", "The magnetic order is undecided, since the lowest states are too close to rank with confidence.", "The gap depends on the order: in r²SCAN+rVV10 and on the same k-points, another state, with opposed spins and no net moment, has a gap that is 0.09 eV wider.", "In r²SCAN+rVV10, a gap as narrow as this crystal's is often half the real one, or less."]}, "run_times": {"this_property": ["r²SCAN+rVV10 single point with electric field gradients (9 atoms, 144 k-points, spin-polarised): 2.1 min on 4 vCPUs (Intel Xeon).", "r²SCAN+rVV10 single point (9 atoms, 144 k-points, spin-polarised): 1.8 min on 16 vCPUs (Intel Xeon).", "Together these used 37 vCPU-minutes."]}}